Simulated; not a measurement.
{"formula": "CsCdInTe3", "space_group": "C2/c", "property": "relaxed structure and ground state", "method": {"name": "r²SCAN0", "program": "dft", "in_general": "The crystal is relaxed with density functional theory in a plane-wave PAW code, using r²SCAN0, a hybrid of r²SCAN with a quarter of exact exchange, with spin. DFT starts from a learned potential's guess (PET-MAD or PET-OMat) where that lies near the starting structure, and from the starting structure too where the guess goes far. A few collinear magnetic orders are tried wherever a moment survives, and the relaxation keeps the starting symmetry unless such an order lowers it. All this is at 0 K, for perfectly ordered crystals, without zero-point energy, spin–orbit coupling, a Hubbard U or long-range dispersion forces. Here r²SCAN relaxes each crystal first and searches its magnetic orders. r²SCAN0 then relaxes it again on a coarser k-mesh, and its energy is corrected to the usual mesh by the change that r²SCAN shows between the two. In HSE06, where we tested it, that leaves an error of about 2 meV per atom in an insulator, and up to 20 in a metal. Where both functionals give a crystal no moments and a gap of over 0.15 eV, and r²SCAN shows that the coarser mesh displaces its structure, that is corrected in the same way.", "caveats": ["r²SCAN0 is meant for wide gaps. In our tests, those that it put under 5 eV were 0.8 eV too wide on average.", "Spin–orbit coupling, which is left out, may narrow this gap. In our tests on 257 tellurides, pooled over methods from PBE and r²SCAN to hybrids and G₀W₀, it took 0.2 eV off the gap in the median, and up to 0.6."]}, "values": {"volume_Å3_per_atom": 40.77, "density_g_per_cm3": 5.04, "formation_energy_eV_per_atom": -0.916, "band_gap_eV": 2.99, "least_direct_gap_eV": 2.99, "magnetic_order": "none"}, "structure": {"cell": {"a": 12.655, "b": 12.655, "c": 24.642, "beta": 97.38}, "sites": [["Cs", "8f", 0.0811, 0.3121, 0.0773], ["Cs", "8f", 0.1677, 0.0631, 0.4226], ["Cd", "4e", 0, 0.4401, 0.25], ["Cd", "4e", 0, 0.9348, 0.25], ["Cd", "8f", 0.2473, 0.3126, 0.75], ["In", "8f", 0.0321, 0.3126, 0.8786], ["In", "8f", 0.2181, 0.0625, 0.6221], ["Te", "8f", 0.0759, 0.1873, 0.5525], ["Te", "8f", 0.0993, 0.0707, 0.1802], ["Te", "8f", 0.1159, 0.4461, 0.6794], ["Te", "8f", 0.1342, 0.3042, 0.3198], ["Te", "8f", 0.1511, 0.1791, 0.8206], ["Te", "8f", 0.1745, 0.4377, 0.9475]], "relaxed_in": "r²SCAN0", "starting_structure": "a measured one from the Crystallography Open Database", "before_relaxation": {"space_group": "C2/c", "cell": {"a": 12.523, "b": 12.517, "c": 24.441, "beta": 97.38}, "sites": [["Cs", "8f", 0.0813, 0.3122, 0.0762], ["Cs", "8f", 0.1681, 0.0627, 0.4238], ["Cd", "4e", 0, 0.4395, 0.25], ["Cd", "4e", 0, 0.9357, 0.25], ["Cd", "8f", 0.2478, 0.3127, 0.75], ["In", "8f", 0.0321, 0.3124, 0.8782], ["In", "8f", 0.218, 0.0625, 0.6221], ["Te", "8f", 0.0756, 0.1875, 0.552], ["Te", "8f", 0.0979, 0.0718, 0.1795], ["Te", "8f", 0.1172, 0.4477, 0.6793], ["Te", "8f", 0.1331, 0.3033, 0.3205], ["Te", "8f", 0.1525, 0.1774, 0.8206], ["Te", "8f", 0.1746, 0.4374, 0.9479]]}}, "measured": ["Measured at an unlisted temperature: a = 12.523 Å, b = 12.517 Å, c = 24.441 Å and β = 97.38° (Li et al., Chemistry of Materials, 2013; COD 4001777). The relaxed volume is 3.0% larger. In the measured cell, the relaxed fractional coordinates put every atom within 0.03 Å of its measured place."], "notes_on_the_results": {"notes": ["Relaxed CsCdInTe₃: space group C2/c, 48 atoms in the primitive cell, 40.77 Å³ per atom, 5.04 g/cm³", "Neighbours: Cs1 and Cs2 have 8 Te (6 at 3.88 to 3.96 and 2 at 4.51 to 4.52 Å) and 2 Cs at 4.45 to 4.49 Å. Cd1, Cd2 and Cd3 have 4 Te at 2.81 to 2.84 Å [CdTe₄ tetrahedron, angles 105 to 118°]. In1 and In2 have 4 Te at 2.77 to 2.81 Å [InTe₄ tetrahedron, angles 105 to 119°]. Te1 and Te6 have 2 In at 2.80 to 2.81 Å (106° apart) and 4 Cs (2 at 3.88 to 3.89 and 2 at 4.51 to 4.52 Å). Te2, Te3, Te4 and Te5 have 1 In at 2.77 to 2.78 Å, 2 Cd at 2.81 to 2.84 Å and 2 Cs at 3.95 to 3.96 Å.", "Formation energy: −0.916 eV per atom, from bcc Cs (space group Im-3m), hcp Cd (space group P6_3/mmc), tetragonal In (space group I4/mmm) and trigonal Te (space group P3_121).", "Magnetism: no moments.", "r²SCAN had relaxed the crystal to 41.39 Å³ per atom.", "Band gap (r²SCAN0): 2.99 eV, direct, at Γ. Spin–orbit coupling, which is left out, may narrow this gap. In our tests on 257 tellurides, pooled over methods from PBE and r²SCAN to hybrids and G₀W₀, it took 0.2 eV off the gap in the median, and up to 0.6. On this structure r²SCAN's gap is 1.75 eV, and direct. r²SCAN0 is meant for wide gaps. In our tests, those that it put under 5 eV were 0.8 eV too wide on average."]}, "run_times": {"this_calculation": ["The learned potential PET-MAD, first guess at the structure, which DFT may not use (48 atoms): 14 s on 4 vCPUs (AMD EPYC).", "r²SCAN single point, 3 runs (48 atoms): from 69 s to 73 s (both of those: 24 k-points) on 16 vCPUs (Intel Xeon), summing to 3.6 min.", "r²SCAN single point, 2 runs (48 atoms, 4 k-points): 28 to 29 s each on 4 vCPUs (AMD EPYC).", "r²SCAN relaxation, 4 runs (48 atoms): from 55 s (24 k-points, 2 steps) to 1.9 min (9 k-points, 6 steps) on 16 vCPUs, summing to 5.0 min.", "r²SCAN0 relaxation (48 atoms, 4 k-points, 6 steps): 3.2 min on 32 vCPUs (AMD EPYC).", "r²SCAN0 single point, 2 runs (48 atoms, 4 k-points): 57 to 66 s each on 32 vCPUs (AMD EPYC).", "r²SCAN single point with band energies, 2 runs (48 atoms, 9 k-points): 57 s (bands at 26 k-points) and 71 s (bands at 12 k-points) on 16 vCPUs.", "Together these used 5.7 vCPU-hours."]}}